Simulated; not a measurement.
{"material": "amorphous Al₆₇Si₁₈Bi₁₅ oxide", "nominal_atomic_percent": {"Al": 25.87, "Bi": 5.79, "O": 61.39, "Si": 6.95}, "how_its_cells_were_made": "The learned potential PET-MAD-S 1.6 cooled 6 melts of about 101 atoms (starting temperature 3200 to 3400 K) at 71 to 76 K/ps, with its pressure corrected to DFT's, to 45% of their starting temperature, and then to 300 K in a few ps. VASP, in r²SCAN+rVV10 without spin, then relaxed each glass's atoms and volume at 0 K. Springs kept the hot anions from pairing. So fast a quench leaves more disorder than a real glass has, and the composition may really crystallise or unmix.", "cell": "Number 6 of 6. One cell's values scatter about the glass's.", "atoms_in_the_cell": {"Al": 26, "Bi": 6, "O": 62, "Si": 7}, "structure": {"method": "A learned potential's quench, last relaxed in r²SCAN+rVV10 by our DFT code.", "cubic_cell_side_angstrom": 10.724, "positions_angstrom": {"Al": [[0.06, 5.53, 3.65], [9.99, 9.72, 6.69], [1.55, 4.67, 5.93], [6.97, 5.42, 7.35], [3.26, 0.5, 2.3], [4.05, 6.81, 6.75], [9.72, 6.65, 6.42], [9.87, 7.22, 1.59], [3.62, 1.76, 7.42], [9.3, 3.8, 5.84], [4.38, 2.07, 4.31], [5.4, 10.67, 6.68], [4.74, 4.34, 6.14], [9.59, 2.85, 9.01], [3.75, 10.51, 9.87], [0.49, 1.56, 7.0], [10.35, 4.03, 0.93], [7.29, 8.95, 8.12], [0.55, 5.57, 9.06], [0.19, 8.59, 4.29], [8.52, 6.46, 9.24], [7.19, 3.83, 10.37], [7.27, 2.33, 6.81], [8.74, 1.45, 1.03], [2.49, 9.78, 7.46], [2.93, 4.27, 8.46]], "Bi": [[6.63, 8.04, 4.84], [7.69, 3.5, 3.24], [3.84, 5.75, 3.5], [0.77, 2.4, 3.61], [3.3, 7.27, 9.75], [0.07, 9.04, 9.56]], "O": [[4.49, 9.18, 10.69], [1.86, 8.51, 4.77], [9.42, 2.86, 1.87], [1.19, 7.15, 9.57], [2.82, 1.76, 3.57], [0.81, 9.2, 7.38], [3.64, 9.74, 3.18], [6.37, 9.77, 1.63], [0.12, 1.77, 8.68], [3.58, 2.69, 9.16], [7.53, 4.95, 9.08], [0.24, 5.83, 5.52], [8.4, 2.45, 10.29], [1.55, 4.4, 3.98], [2.29, 9.78, 9.36], [9.86, 0.18, 0.9], [4.79, 3.79, 4.42], [10.54, 10.03, 3.38], [5.62, 6.03, 6.28], [7.97, 2.67, 5.18], [3.7, 9.94, 5.95], [9.53, 4.28, 4.07], [6.87, 9.39, 9.75], [3.15, 5.61, 5.76], [5.86, 2.76, 10.47], [0.29, 8.63, 1.2], [7.56, 1.21, 2.34], [8.79, 3.08, 7.47], [2.13, 0.91, 7.1], [1.24, 3.41, 1.36], [4.02, 5.67, 8.29], [2.66, 5.84, 1.63], [3.79, 3.58, 1.0], [8.95, 9.4, 8.01], [2.14, 4.79, 10.04], [10.39, 5.49, 1.8], [1.63, 0.24, 1.7], [6.17, 9.03, 6.73], [1.39, 4.79, 7.73], [6.86, 0.74, 7.25], [6.17, 7.3, 0.56], [6.18, 3.74, 7.05], [4.4, 7.79, 4.83], [3.9, 1.01, 0.46], [10.23, 0.54, 6.01], [0.38, 3.1, 5.94], [3.41, 8.12, 7.73], [5.1, 1.16, 2.93], [8.4, 5.42, 6.21], [9.94, 6.37, 8.14], [9.68, 8.29, 5.62], [10.61, 7.23, 3.31], [7.33, 4.94, 1.04], [4.35, 0.26, 8.25], [4.73, 1.5, 5.93], [5.98, 6.14, 2.98], [9.27, 7.2, 10.58], [10.21, 4.32, 9.91], [6.56, 10.11, 4.22], [8.2, 7.23, 2.29], [7.38, 7.15, 8.07], [3.33, 3.43, 6.85]], "Si": [[3.34, 9.09, 4.61], [4.32, 2.51, 10.63], [2.41, 4.45, 0.89], [6.06, 8.92, 0.29], [0.25, 10.14, 1.83], [6.41, 0.14, 2.81], [6.95, 6.41, 1.7]]}}, "density": {"method": "The volume that VASP's r²SCAN+rVV10 gave after the learned potential's quench.", "known_error": "It was 4% from the measured density (root mean square) in 45 oxide glasses and dense films.", "g_per_cm3": 4.23}, "thermal_conductivity": {"method": "Calculated by the harmonic theory of Allen and Feldman, in r²SCAN+rVV10 without spin, by our plane-wave PAW DFT code. That relaxed the cell's atoms again at its volume, to 0.003 eV/Å, and found its force constants by perturbation theory, at 500 eV and Γ. They were interpolated to 4×4×4 wavevectors, with the long-ranged forces of the Born charges. A mode's diffusivity sums its couplings to the others by the heat flux, and we gave that sum's delta function a Gaussian's standard deviation of 1.4 meV, which is four spacings of the lower half of the modes. The modes have Bose–Einstein statistics, and the structure is frozen at every temperature. Anharmonicity, the long free paths of sound waves, any electrons' heat and a film's interfaces are left out.", "known_error": "It usually reads low, and it failed its check on films. For about 55 bulk oxide glasses at room temperature, it gave a median 0.8 of the measured value, and 0.65 to 1.1 for eight in ten. About a quarter of those were measured as diffusivities, which we multiplied by our own heat capacities. For 19 oxide and nitride films the median was 0.8 too, but that range was 0.5 to 1.6, and it predicted the changes between one laboratory's films no better than assuming none. In–Zn and In–Ga–Zn oxides read 0.45 to 0.75, and no oxide of Hf or Zr could be checked. Other temperatures are nearly unchecked, and the cold values can be much lower still, as Si₃N₄'s was at 100 K.", "at_300_k_w_per_m_k": 0.988, "along_x_y_and_z_at_300_k_w_per_m_k": [1.0, 1.02, 0.945], "by_temperature_w_per_m_k": {"100 K": 0.39, "150 K": 0.607, "200 K": 0.774, "250 K": 0.898, "300 K": 0.988, "400 K": 1.1, "500 K": 1.17, "600 K": 1.21}}, "dielectric_response": {"method": "Perturbation theory in r²SCAN+rVV10 by our DFT code, on a shifted 2×2×2 mesh, with the ions' part from the harmonic modes at Γ. One soft mode can dominate that part in a cell.", "known_error": "These weren't themselves checked against measurements. In 356 oxide cells both constants were a median 2% above those of a method in VASP, whose static constant erred by about 25% against measured oxides. That one was 1.6 to 1.8 times too high for five of nine films with much La or Zr, and only 0.4 to 0.6 of the four highest measured constants, those of Nb₂O₅, SrTa₂O₆, LaLuO₃ and a bismuth borate.", "electronic_dielectric_constant": 3.13, "static_dielectric_constant": 9.98, "mean_born_charges_e": {"Al": 2.8, "Bi": 3.9, "O": -1.93, "Si": 3.3}}, "run_times": ["r²SCAN+rVV10 relaxation, perturbation theory with a field and Allen–Feldman sums in our DFT code (101 atoms): 459 s on 16 vCPUs (AMD EPYC)."]}